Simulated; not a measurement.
{"material": "amorphous Si₇₅N₂₅ at 2.448 g/cm³", "family": "covalent amorphous films", "design": {"base": "Si", "second": "N", "second_percent": 25, "third": null, "third_percent": 0, "fourth": null, "fourth_percent": 0, "packing": 96}, "nominal_atomic_percent": {"N": 25.0, "Si": 75.0}, "method": "One cell of this glass, which learned potentials quenched from the melt and DFT then relaxed. One cell's values scatter about the glass's. Springs hindered gas molecules from forming while it was hot, and where there is Si they also hinder any O from bonding to C or H. The density is an input. So fast a quench leaves far more dangling bonds than a real film has, and the composition may really crystallise or unmix. VASP then calculated the cells in r²SCAN+rVV10 at one k-point, without spin. A cell counts as relaxed if no force is over 0.15 eV/Å. A learned potential proposes how the ions follow a strain or a field, and directions in which it slides are pinned. That can leave one cell's modulus a fifth too high. The moduli are Voigt's averages, an upper bound. Neighbours are counted within 0.4 Å of the sum of their covalent radii but not across four-membered rings, and their means are over the atoms other than hydrogen. The mean bond length averages each kind of bond's median, and leaves out bonds to hydrogen. The formation energy is from the elements' crystals and molecules, whose runs had their own cutoff and k-meshes, with no correction. The electrons' responses are plain r²SCAN's. The spectrum is of independent electrons on a finer mesh, with the empty bands raised by HSE06's shift. The index is at 633 nm, from ε∞ in a finite field, with that spectrum's dispersion. A defect's absorption can pull a cell's index below √ε∞.", "check_against_measurements": {"summary": "Against measurements on deposited films, at their measured densities, this method's mean error, and its root-mean-square error in a change, were: Young's modulus 15% high and 31% (9 cases, and 4 with no value); index 31% high and 76% (10 cases, and 7 with no value); dielectric constant κ 4% low and 23% (13 cases, and 1 with no value). Over amorphous materials of all sorts, they were 1% high and 2% for 50 bond lengths, and 1% high and 13% for 53 coordination numbers. The index did no better than predicting no change. No formation energy or thermal conductivity was compared.", "properties": {"Young's modulus": {"bar": "missed, with an error in a change of 31%, against a bar of 22% and 143% for predicting no change", "least_change_taken_as_resolved": "37%"}, "dielectric constant κ": {"bar": "missed, with an error in a change of 23%, against a bar of 15% and 40% for predicting no change", "least_change_taken_as_resolved": "27%"}, "mean bond length": {"bar": "missed, with an error in a change of 2.7% among films, against a bar of 2% and 22% for predicting no change", "least_change_taken_as_resolved": "4%"}, "mean coordination number": {"bar": "missed, with an error in a change of 13% (15% among films), against a bar of 10% and 69% for predicting no change", "least_change_taken_as_resolved": "17%"}}, "failed": {"refractive index": "an error in a change of 76%, against a bar of 3.5% and 18% for predicting no change"}}, "atoms_in_the_cell": {"N": 26, "Si": 77}, "density_g_per_cm3": 2.448, "youngs_modulus_gpa": 137.555, "mean_coordination": 3.689, "mean_bond_length_angstrom": 2.114, "formation_energy_ev_per_atom": -0.259, "pressure_gpa": -0.889, "static_dielectric_constant": 13.904, "refractive_index": 3.425, "bulk_modulus_gpa": 91.816, "shear_modulus_gpa": 55.009, "electronic_dielectric_constant": 11.173, "hse06_gap_between_levels_at_gamma_ev": 0.779, "failures": [], "structure_from_the_learned_potential": {"cubic_cell_side_angstrom": 11.967, "positions_angstrom": {"N": [[11.088, 9.362, 11.265], [2.83, 1.829, 0.865], [10.685, 5.557, 5.348], [0.787, 1.118, 2.866], [10.075, 10.579, 3.293], [7.985, 6.329, 4.604], [2.697, 7.487, 7.602], [11.314, 3.397, 3.72], [5.897, 2.014, 3.459], [7.775, 8.982, 3.707], [9.298, 11.077, 0.598], [11.191, 10.314, 5.846], [0.56, 4.436, 6.438], [0.998, 8.628, 4.353], [9.963, 5.802, 2.676], [10.245, 8.045, 4.38], [10.091, 1.256, 2.104], [11.323, 10.654, 8.668], [11.942, 7.653, 6.764], [9.529, 8.392, 1.516], [10.494, 0.927, 4.819], [7.789, 11.808, 2.988], [0.728, 8.389, 9.544], [7.299, 4.069, 1.741], [1.536, 9.92, 7.313], [8.443, 10.955, 5.581]], "Si": [[10.39, 3.408, 9.596], [6.158, 1.981, 6.812], [9.448, 8.974, 3.168], [1.333, 6.007, 2.495], [7.055, 0.111, 10.364], [11.717, 3.464, 0.624], [5.03, 10.427, 3.719], [2.972, 0.076, 0.862], [1.511, 2.389, 1.865], [5.973, 2.103, 11.181], [1.831, 3.313, 6.78], [0.973, 1.173, 7.428], [11.554, 8.692, 5.351], [3.635, 8.081, 6.143], [8.061, 3.247, 6.378], [10.055, 11.224, 4.932], [1.861, 11.682, 2.888], [0.185, 10.949, 7.159], [5.146, 6.729, 2.128], [4.002, 7.722, 8.769], [4.384, 4.517, 2.009], [4.008, 8.3, 3.614], [7.095, 4.834, 4.982], [5.374, 9.604, 11.723], [1.797, 7.055, 4.503], [8.217, 10.648, 7.311], [9.861, 2.073, 0.527], [9.321, 11.702, 2.198], [10.788, 1.641, 8.226], [5.118, 11.255, 1.431], [7.347, 10.622, 4.194], [1.654, 7.824, 0.963], [9.868, 11.57, 8.894], [2.633, 4.516, 10.658], [0.268, 6.089, 6.003], [5.136, 3.677, 8.021], [11.316, 4.721, 2.523], [8.605, 4.321, 8.469], [0.157, 10.009, 10.022], [9.278, 0.216, 11.163], [3.505, 3.804, 5.2], [4.821, 1.823, 4.859], [2.655, 0.874, 9.044], [9.368, 6.639, 1.265], [9.551, 9.461, 0.094], [9.695, 6.409, 4.288], [2.48, 4.112, 3.122], [3.944, 9.845, 9.904], [6.637, 0.938, 2.301], [1.748, 9.285, 2.925], [11.191, 3.904, 5.399], [2.998, 3.21, 8.803], [10.331, 6.207, 11.061], [3.415, 11.817, 4.673], [6.226, 3.716, 3.093], [8.441, 6.526, 9.433], [6.899, 7.687, 4.47], [3.063, 10.331, 6.526], [7.607, 8.566, 8.414], [3.995, 7.761, 0.377], [6.557, 5.798, 10.806], [10.043, 2.082, 6.097], [2.144, 11.193, 10.722], [4.223, 6.277, 10.576], [0.109, 4.602, 10.627], [6.678, 3.759, 9.714], [7.571, 2.586, 0.853], [7.18, 5.739, 1.13], [0.009, 7.833, 11.06], [5.736, 7.554, 7.043], [1.193, 8.293, 7.876], [3.876, 3.054, 0.154], [11.172, 1.667, 3.386], [6.516, 0.07, 8.076], [4.309, 11.371, 8.216], [7.464, 9.593, 10.625], [5.191, 5.284, 6.311]]}}, "structure_relaxed_by_dft": {"cubic_cell_side_angstrom": 11.967, "positions_angstrom": {"N": [[11.084, 9.376, 11.255], [2.841, 1.812, 0.889], [10.737, 5.582, 5.324], [0.782, 1.128, 2.866], [10.101, 10.6, 3.282], [8.018, 6.34, 4.62], [2.686, 7.49, 7.612], [11.316, 3.411, 3.72], [5.918, 2.014, 3.445], [7.814, 8.996, 3.713], [9.304, 11.091, 0.579], [11.189, 10.342, 5.852], [0.582, 4.451, 6.445], [1.001, 8.661, 4.377], [9.979, 5.814, 2.661], [10.266, 8.06, 4.365], [10.085, 1.275, 2.093], [11.338, 10.678, 8.669], [11.944, 7.671, 6.77], [9.537, 8.394, 1.501], [10.48, 0.953, 4.813], [7.785, 11.791, 2.968], [0.732, 8.414, 9.554], [7.312, 4.072, 1.749], [1.541, 9.937, 7.301], [8.449, 10.958, 5.576]], "Si": [[10.288, 3.31, 9.735], [6.185, 1.952, 6.8], [9.479, 8.993, 3.145], [1.34, 5.998, 2.491], [7.007, 0.097, 10.363], [11.74, 3.459, 0.628], [5.016, 10.391, 3.708], [2.955, 0.057, 0.866], [1.519, 2.401, 1.874], [5.946, 2.097, 11.191], [1.855, 3.326, 6.796], [0.941, 1.192, 7.432], [11.547, 8.715, 5.362], [3.653, 8.123, 6.203], [8.066, 3.277, 6.372], [10.059, 11.245, 4.922], [1.841, 11.689, 2.887], [0.195, 10.973, 7.158], [5.118, 6.686, 2.064], [3.974, 7.703, 8.824], [4.388, 4.487, 2.019], [4.004, 8.222, 3.567], [7.113, 4.849, 4.981], [5.357, 9.59, 11.713], [1.796, 7.085, 4.468], [8.221, 10.628, 7.308], [9.863, 2.097, 0.493], [9.332, 11.715, 2.185], [10.756, 1.66, 8.216], [5.105, 11.251, 1.423], [7.354, 10.625, 4.193], [1.639, 7.786, 0.954], [9.861, 11.579, 8.878], [2.622, 4.496, 10.694], [0.293, 6.112, 6.029], [5.134, 3.64, 8.012], [11.32, 4.723, 2.517], [8.598, 4.278, 8.481], [0.163, 10.039, 10.029], [9.233, 0.233, 11.135], [3.524, 3.808, 5.2], [4.845, 1.812, 4.85], [2.638, 0.865, 9.041], [9.355, 6.64, 1.251], [9.544, 9.467, 0.081], [9.722, 6.421, 4.275], [2.482, 4.112, 3.136], [3.935, 9.855, 9.885], [6.648, 0.939, 2.282], [1.701, 9.284, 2.913], [11.209, 3.922, 5.4], [3.006, 3.196, 8.823], [10.344, 6.183, 11.058], [3.412, 11.814, 4.652], [6.237, 3.732, 3.108], [8.462, 6.493, 9.447], [6.978, 7.741, 4.576], [3.062, 10.364, 6.504], [7.621, 8.515, 8.373], [3.965, 7.753, 0.367], [6.539, 5.78, 10.802], [10.032, 2.109, 6.086], [2.146, 11.201, 10.726], [4.202, 6.257, 10.597], [0.093, 4.551, 10.612], [6.664, 3.731, 9.699], [7.58, 2.594, 0.836], [7.176, 5.735, 1.112], [11.966, 7.842, 11.062], [5.68, 7.518, 7.139], [1.193, 8.318, 7.888], [3.888, 3.035, 0.175], [11.163, 1.681, 3.369], [6.519, 0.044, 8.069], [4.309, 11.369, 8.193], [7.45, 9.549, 10.623], [5.206, 5.266, 6.324]]}}, "run_times": ["melt and quenches on learned NEPs in LAMMPS, and an anneal on PET-MAD-S 1.6, 6 runs (97 to 103 atoms): 4,269 to 5,454 s each on 4 vCPUs (AMD EPYC).", "r²SCAN+rVV10 relaxation in VASP, 6 runs (97 to 103 atoms): 321 to 2,234 s each on 16 vCPUs (AMD EPYC).", "r²SCAN response to a field in VASP, 4 runs (97 to 103 atoms): 1,208 to 2,361 s each on 16 vCPUs (AMD EPYC, Intel Xeon).", "r²SCAN+rVV10 force constants in VASP, 3 runs (97 to 103 atoms): 583 to 1,027 s each on 16 vCPUs (AMD EPYC).", "r²SCAN+rVV10 elastic constants in VASP, 6 runs (97 to 103 atoms): 818 to 1,535 s each on 16 vCPUs (AMD EPYC).", "HSE06 levels in VASP, 4 runs (97 to 103 atoms): 105 to 157 s each on 16 vCPUs (AMD EPYC).", "r²SCAN optical spectrum in VASP, 4 runs (97 to 103 atoms): 308 to 857 s each on 16 vCPUs (AMD EPYC, Intel Xeon).", "r²SCAN+rVV10 force constants in VASP, with no result: 500 s on 16 vCPUs (AMD EPYC)."]}